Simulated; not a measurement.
{"formula": "CaGeSe2", "space_group": "Pm", "property": "electronic permittivity and Born charges", "method": {"name": "HSE06 perturbation theory, with the ions held, on the structure from r²SCAN+rVV10", "program": "dft", "known_error": "In our tests of HSE06 on 19 crystals without moments, the electronic permittivity was typically 2% from the measured one, and at worst 35% too low."}, "notes": ["Those differ slightly, which adds to the error of any difference between the runs, and can by itself fail a check.", "The indices and the reflectance, at normal incidence, hold well below the gap and above the vibrations, and the polarisability is by Clausius and Mossotti's relation. A single permittivity is a mean over directions, and the single index and the reflectance follow from the mean electronic permittivity. The principal indices are listed lowest first, and the birefringence is their spread.", "Tensors have x along a and y in the plane of a and b, and a Born tensor is that of the atom at its site's listed position, with a row for each direction of the field. An element's sites are numbered in the structure's order.", "The structure's stability wasn't tested in HSE06."], "caution": "Some of these results are doubtful; see the notes after them.", "structure": {"cell": {"a": 4.203, "b": 4.056, "c": 5.879, "beta": 91.19}, "sites": [["Ca", "1a", 0, 0, 0], ["Ge", "1b", 0.4433, 0.5, 0.5369], ["Se", "1a", 0.0406, 0, 0.5036], ["Se", "1b", 0.4957, 0.5, 0.9758]], "relaxed_in": "r²SCAN+rVV10", "starting_structure": "a calculated one from the Alexandria database"}, "values": {"electronic_permittivity": 10.1, "refractive_index": 3.17, "principal_refractive_indices": [2.916, 3.114, 3.469], "birefringence": 0.553, "reflectance_below_the_gap": 0.271, "electronic_polarisability_Å3_per_formula_unit": 18.0, "electronic_permittivity_tensor": [[9.68, 0, 0.16], [0, 12.0, 0], [0.16, 0, 8.52]], "born_charges_e": [{"site": "Ca", "mean": 2.16, "tensor": [[2.27, 0, -0.07], [0, 2.07, 0], [-0.05, 0, 2.13]]}, {"site": "Ge", "mean": 3.28, "tensor": [[2.4, 0, 0.39], [0, 4.62, 0], [0.3, 0, 2.8]]}, {"site": "Se1", "mean": -3.04, "tensor": [[-2.69, 0, -0.11], [0, -4.74, 0], [-0.17, 0, -1.7]]}, {"site": "Se2", "mean": -2.39, "tensor": [[-1.99, 0, -0.21], [0, -1.94, 0], [-0.08, 0, -3.24]]}]}, "ground_state": {"method": "r²SCAN+rVV10", "program": "dft", "energy_above_hull_meV_per_atom": 37, "magnetic_order": "none"}, "notes_on_the_results": {"notes": ["The field's first k-mesh was too coarse, so HSE06's response is from a finer one.", "Where the gap without exact exchange is narrow or closed, as it is here, HSE06's electronic permittivity can be far off.", "The remaining notes are on the crystal's structure and ground state.", "At its size, the gap in r²SCAN+rVV10 is typically 20 to 40% too narrow, by our tests, and can be under half the real one."]}, "run_times": {"this_property": ["HSE06 single point (4 atoms, 80 k-points): 16 s on 16 vCPUs (Intel Xeon).", "HSE06 DFPT permittivity and Born charges with their ground state (4 atoms, 80 k-points): 3.1 min on 16 vCPUs (AMD EPYC).", "r²SCAN DFPT permittivity and Born charges with their ground state (4 atoms, 80 k-points): 1.9 min on 4 vCPUs (Intel Xeon).", "r²SCAN DFPT permittivity and Born charges with their ground state (4 atoms, 216 k-points, 1,458-point k-mesh for the density and further k-points of its own for the field's response): 4.1 min on 4 vCPUs (Intel Xeon 6975P-C).", "HSE06 DFPT permittivity and Born charges with their ground state (4 atoms, 350 k-points, further k-points of its own for the field's response): 6.7 min on 32 vCPUs (Intel Xeon).", "Together these used 4.9 vCPU-hours."]}}